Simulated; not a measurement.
{"formula": "Mg6CuZn", "space_group": "I4/mmm", "property": "electric field gradients and quadrupole couplings", "method": {"name": "r²SCAN", "program": "dft", "known_error": "In our tests on 74 crystals, 83 quadrupole couplings of various elements lay typically 10% from the measured ones, and within 25% four times in five, though small ones can be far off."}, "notes": ["The gradients are for atoms at rest. Vzz is the tensor's principal value of largest size. A coupling is the size of eQVzz/h, for the isotope's tabulated quadrupole moment Q (Stone, IAEA, INDC(NDS)-0833, 2021). A site's number counts its element's sites in the structure's order."], "caution": "Some of these results are doubtful; see the notes after them.", "structure": {"cell": {"a": 4.522, "c": 15.166}, "sites": [["Mg", "4e", 0, 0, 0.2493], ["Mg", "8g", 0, 0.5, 0.1045], ["Cu", "2a", 0, 0, 0], ["Zn", "2b", 0, 0, 0.5]], "relaxed_in": "r²SCAN", "starting_structure": "a calculated one from the Alexandria database"}, "values": {"sites": {"Mg1": {"Vzz_1e21_V_per_m2": 0.13, "asymmetry": 0.0, "isotope": "25Mg", "quadrupole_coupling_size_MHz": 0.633, "highest_NQR_line_MHz": 0.19}, "Mg2": {"Vzz_1e21_V_per_m2": 0.29, "asymmetry": 0.84, "isotope": "25Mg", "quadrupole_coupling_size_MHz": 1.37, "highest_NQR_line_MHz": 0.373}, "Cu": {"Vzz_1e21_V_per_m2": 0.71, "asymmetry": 0.0, "Vzz_axis": "along c", "isotope": "63Cu", "quadrupole_coupling_size_MHz": 3.78, "highest_NQR_line_MHz": 1.89}, "Zn": {"Vzz_1e21_V_per_m2": 0.97, "asymmetry": 0.0, "isotope": "67Zn", "quadrupole_coupling_size_MHz": 2.87, "highest_NQR_line_MHz": 0.86}}}, "ground_state": {"method": "r²SCAN", "program": "dft", "energy_above_hull_meV_per_atom": 56, "magnetic_order": "none"}, "notes_on_the_results": {"notes": ["At Cu, a coarser mesh of k-points changes the gradient by 17%.", "By Löwdin's projections, Cu's d orbitals hold 9.87 electrons, and dxy + dx²−y² − (dxz + dyz)/2 − dz² is 0.00, with z along the axis of Vzz. These counts move charge from anions to cations, so they compare only between sites with like neighbours, and to about 0.03 electron. A positive imbalance makes Vzz more positive, but uneven p orbitals, which aren't counted, often outweigh it.", "At Mg1, Mg2 and Zn, a coarser mesh of k-points may change the gradient by up to a quarter, or by 0.04 × 10²¹ V/m² where it is small.", "Where the asymmetry is near 1, Vzz's sign and axis say little."]}, "run_times": {"this_property": ["r²SCAN single point with electric field gradients (8 atoms, 2,700 k-points): 12 s on 16 vCPUs (AMD EPYC).", "r²SCAN single point with electric field gradients (8 atoms, 1,200 k-points): 19 s on 4 vCPUs (AMD EPYC).", "r²SCAN single point (8 atoms, 576 k-points): 15 s on 4 vCPUs (AMD EPYC).", "Together these used 5.5 vCPU-minutes."]}}